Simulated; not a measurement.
{"formula": "Mo2NCl8", "space_group": "P2/c", "property": "orbital make-up of the electronic states", "method": {"name": "r²SCAN+U+rVV10 (U = 2.7 eV on Mo), with Löwdin's projections of the states", "program": "our DFT code", "known_error": "In our tests on eleven compounds of Cr to Ni, VASP's U, which acts on other orbitals than our DFT code's, gave the d states 1 to 9 points more of the valence edge, in one made the lowest empty state another band's, and moved the d states' centre up by up to 0.4 eV and the anion's p down by up to 0.6 in the five where those were compared, while another choice of orbitals often changes a share by 10 to 60% of itself."}, "notes": ["Our DFT code projects the states on free atoms' orbitals, made orthogonal by Löwdin's method, and our own script averages over energy, so counts and shares are approximate.", "A shell's centre is the mean energy of the middle 80% of its filled states, over all its element's atoms, and its marks are the means around their 10% and 90% points. Its count includes its share of the bonds, so a formally empty shell has one too.", "What a shell has below the lowest energy that is counted, as in the 2s bands of N, O and F, is left out, so its count can be short.", "Energies are from the valence-band top, and states are counted down to −12 eV. A shell may have gaps between its marks, so its centre is a mean and needn't be a level. Weight in a distant band can pull a mark far out, and the centre too.", "The U lowers the filled states of the shell that it acts on and raises the empty ones, so these figures depend on its size.", "The shares of the highest filled and the lowest empty state are means over any states that are degenerate with them. Those within 0.3 eV can differ, since a flatter band nearby can outweigh that state.", "The rest of the states lies in shells that aren't named, such as most elements' outer s, or in no orbital, as between the atoms. Most metals' empty p shells aren't projected on, so their neighbours' counts and shares take in part of that weight.", "The remaining notes are on the crystal's structure and ground state.", "A real form can lie above another if it is made at high pressure or temperature. DFT can also misrank two forms, as r²SCAN puts rutile above anatase, and hcp Co above bcc.", "r²SCAN+U+rVV10 can choose the wrong magnetic order, or give one to a crystal that really has none.", "A U can give moments to a compound with one d electron that really has none, as it does the metal SrVO₃, and VO₂, whose ions really pair."], "caution": "The crystal's structure or ground state is in some doubt; see the notes after the results.", "structure": {"cell": {"a": 10.021, "b": 6.267, "c": 17.819, "beta": 101.96}, "sites": [["Mo", "4g", 0.0598, 0.0486, 0.161], ["Mo", "4g", 0.3916, 0.176, 0.6245], ["N", "4g", 0.2018, 0.0567, 0.6416], ["Cl", "2e", 0, 0.7651, 0.25], ["Cl", "2f", 0.5, 0.0128, 0.25], ["Cl", "4g", 0.053, 0.3657, 0.1002], ["Cl", "4g", 0.1001, 0.1183, 0.9293], ["Cl", "4g", 0.1663, 0.1974, 0.2826], ["Cl", "4g", 0.2841, 0.3232, 0.5118], ["Cl", "4g", 0.3431, 0.4388, 0.7009], ["Cl", "4g", 0.4008, 0.3047, 0.8869], ["Cl", "4g", 0.4112, 0.1555, 0.0771]], "relaxed_in": "r²SCAN+U+rVV10 (U = 2.7 eV on Mo)", "starting_structure": "a measured one from the Crystallography Open Database"}, "values": {"filled_shells": {"Mo 4d": {"electrons_per_atom": 3.9, "centre_eV": -3.8, "lower_mark_eV": -5.0, "upper_mark_eV": -1.6}, "N 2p": {"electrons_per_atom": 3.5, "centre_eV": -3.34, "lower_mark_eV": -5.1, "upper_mark_eV": -1.0}, "Cl 3p": {"electrons_per_atom": 5.3, "centre_eV": -2.33, "lower_mark_eV": -4.3, "upper_mark_eV": -0.9}}, "shares_within_0.3_eV_of_the_valence_band_top_percent": {"Cl 3p": 62, "Mo 4d": 35, "N 2p": 2, "the rest": 1}, "shares_within_0.3_eV_of_the_conduction_band_bottom_percent": {"Mo 4d": 58, "Cl 3p": 39, "the rest": 2}, "shares_of_the_highest_filled_state_percent": {"Cl 3p": 63, "Mo 4d": 34, "N 2p": 2, "the rest": 1}, "shares_of_the_lowest_empty_state_percent": {"Mo 4d": 59, "Cl 3p": 38, "the rest": 3}}, "ground_state": {"method": "r²SCAN+U+rVV10", "program": "our DFT code", "energy_above_hull_meV_per_atom": 199, "magnetic_order": "antiferromagnetic"}, "notes_on_the_results": {"notes": ["The remaining notes are on the crystal's structure and ground state.", "The crystal's relaxation began in space group Pc with 44 atoms in the primitive cell, and ended within 0.03 Å of the higher symmetry of space group P2/c.", "Another structure of this formula, one built by analogy with a form of W₂NCl₈, in space group P-1, lies 11 meV per atom below the crystal.", "The electrons with a U may settle in several states, and this is the lowest that a search found in this cell.", "The gap in r²SCAN+U+rVV10 may be too narrow, but a U on Mo or W can also open a gap in a crystal that is really a metal."]}, "run_times": {"this_property": ["Our DFT code, r²SCAN+U+rVV10 single point with density of states (88 atoms, 3×3×3 k-mesh, 120-point k-mesh for the density of states, spin-polarised): 23 min on 32 vCPUs (AMD EPYC)."]}}